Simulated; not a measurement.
{"formula": "AgCuAs2Se4", "space_group": "Fmm2", "property": "electric field gradients and quadrupole couplings", "method": {"name": "r²SCAN+rVV10", "program": "dft", "known_error": "In our tests on 74 crystals, 83 quadrupole couplings of various elements lay typically 10% from the measured ones, and within 25% four times in five, though small ones can be far off."}, "notes": ["The gradients are for atoms at rest. Vzz is the tensor's principal value of largest size. A coupling is the size of eQVzz/h, for the isotope's tabulated quadrupole moment Q (Stone, IAEA, INDC(NDS)-0833, 2021). A site's number counts its element's sites in the structure's order.", "The remaining notes are on the crystal's structure and ground state.", "r²SCAN+rVV10 puts Cu's and Ag's filled d levels too high, so such a compound's gap is typically 0.6 to 1.1 eV too narrow, and can close."], "caution": "Some of these results are doubtful; see the notes after them.", "values": {"sites": {"Ag": {"Vzz_1e21_V_per_m2": 4.14, "asymmetry": 0.5}, "Cu": {"Vzz_1e21_V_per_m2": -1.58, "asymmetry": 0.29, "Vzz_axis": "along a", "isotope": "63Cu", "quadrupole_coupling_size_MHz": 8.41, "highest_NQR_line_MHz": 4.26}, "As": {"Vzz_1e21_V_per_m2": 6.75, "asymmetry": 0.02, "isotope": "75As", "quadrupole_coupling_size_MHz": 50.8, "highest_NQR_line_MHz": 25.4}, "Se1": {"Vzz_1e21_V_per_m2": -29.0, "asymmetry": 0.41}, "Se2": {"Vzz_1e21_V_per_m2": 27.5, "asymmetry": 0.18}}}, "structure": {"cell": {"a": 7.817, "b": 10.579, "c": 7.977}, "sites": [["Ag", "4a", 0, 0, 0], ["Cu", "4a", 0, 0, 0.5183], ["As", "8b", 0.25, 0.25, 0.2434], ["Se", "8c", 0, 0.2274, 0.4441], ["Se", "8d", 0.2361, 0, 0.7164]], "relaxed_in": "r²SCAN+rVV10", "starting_structure": "a calculated one from the Alexandria database"}, "ground_state": {"method": "r²SCAN+rVV10", "program": "dft", "energy_above_hull_meV_per_atom": 105, "magnetic_order": "none"}, "notes_on_the_results": {"notes": ["By Löwdin's projections, Cu's d orbitals hold 9.74 electrons, and dxy + dx²−y² − (dxz + dyz)/2 − dz² is −0.01, with z along the axis of Vzz. These counts move charge from anions to cations, so they compare only between sites with like neighbours, and to about 0.03 electron. A positive imbalance makes Vzz more positive, but uneven p orbitals, which aren't counted, often outweigh it.", "At Ag, As, Se1 and Se2, a coarser mesh of k-points may change the gradient by up to a quarter, or by 0.04 × 10²¹ V/m² where it is small.", "The remaining notes are on the crystal's structure and ground state.", "The crystal's relaxation moved far from the starting structure."]}, "run_times": {"this_property": ["r²SCAN+rVV10 single point with electric field gradients, 2 runs (8 atoms): 22 s (1,152 k-points) and 53 s (15×15×15 k-mesh) on 16 vCPUs (AMD EPYC).", "r²SCAN+rVV10 single point (8 atoms, 600 k-points): 16 s on 16 vCPUs (AMD EPYC).", "Together these used 24 vCPU-minutes."]}}